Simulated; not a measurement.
{"conductor": "Ru (hcp)", "boundary": "(11-21)[1-100] symmetric tilt boundary", "disorientation_deg": 35, "guest": "Al", "series": ["The resistance that guests add to the (11-21)[1-100] symmetric tilt boundary of Ru (hcp)", "The resistance that Al adds to conductors' grain boundaries"], "method": "Landauer transmission at zero bias between two semi-infinite perfect crystals, from plane-wave PAW DFT in our DFT code, in r²SCAN, PBEsol and LAK (the meta-GGA of Lebeda, Aschebrock and Kümmel), all on one structure. The junction's potential comes from a slab of 77 atoms, with about 15 Å or more of each crystal, k-points that span 38 Å or more, a Gaussian smearing of 0.1 eV and no search for lower electronic states. Each crystal's potential comes from a bulk run of its own. The plane waves fade out smoothly around 450 eV in r²SCAN, 360 eV in PBEsol and 570 eV in LAK. The conductance per area, G, is averaged over the electrons' energies at 300 K, with the atoms at rest, and is summed over 672 inequivalent k-points in r²SCAN, which the program refined. With G₁ and G₂ the perfect crystals' ballistic conductances, the specific resistance is 1/G − (1/G₁ + 1/G₂)/2, a formula that takes the arriving electrons' directions to be randomised. 1 fΩ m² is 10⁻¹⁵ Ω m². Those sizes and methods are of the cell with 4.77 guests per nm². The clean boundary has the same cutoffs, in its own repeat.", "structure_found_by": "The clean boundary is flat, ordered and at 0 K. 2,897 trials on interatomic potentials, ranked by the learned potential PET-MAD, proposed its forms. r²SCAN relaxed the best in a periodic bicrystal, whose boundaries are about 13 Å apart, and this is the lowest that ended soundly, or the simplest that ties with it. It was then set between two perfect crystals at r²SCAN's lattice, which were held at the offset of that bicrystal's grains, and r²SCAN relaxed the 20 Å between them again, in a slab with about 7 Å or more of each. At 1.19 guests per nm², a learned potential proposed the guest's sites, r²SCAN relaxed 6 of them, and the lowest sound one was taken. Each denser cell starts from that site in a smaller repeat, with no new search, so it needn't be the lowest form at its coverage, and whether it would form wasn't calculated. Every cell was relaxed as a bicrystal with guests at one of its two boundaries, whose grains could part and slide, and then between perfect crystals as the clean one was. The guests are an ordered array, and not a random one. The dilute guest had no moment over 0.1 μB, so no cell has spin.", "tests": "On 15 ordered grain boundaries in 11 conductors, 25 Å of each crystal in the slab changed the resistance by at most 0.5%. Relaxing a region about 10 Å thicker around each of those boundaries changed its resistance by at most 2%. As a second code, SIESTA with TBtrans repeated 200 of our smaller ordered boundaries in PBEsol, on the same structures and by the same formula. Of those, 95 had a guest, and 183 were drawn at random. It gave no result on 2 more. Our DFT code's whole resistance differed from SIESTA's by a median 1.3%, and by at most 20%. In seven null tests, in which the guest was the host's own atom in a shaken supercell, the resistance came within 1.5% of the clean boundary's, and our margin for a real change is twice that. Without the refined run, what the guests add in the main method moved by a median 0.2% of the clean boundary's resistance, and by at most 3%, in 51 cells of 19 cases. A null test at copper's coherent twin was then 3.6% off, so without that run the margin is 7% at a boundary that reflects under a tenth.", "lab_check": "We found no usable measurement of what a known amount of an impurity adds to a boundary's resistance. On elemental metals' clean boundaries this method missed its lab check, as in earlier studies, since real polycrystals resisted up to several times as much.", "the_dilute_site": {"about": "In r²SCAN, PBEsol and RPBE, on r²SCAN's structures, scaled to each method's lattice, at a fixed length and at 0 K. A negative energy favours the boundary over the guest's lowest site in the bulk. In 20 tests, twice the area moved such an energy by about 0.04 eV on average (3 to 6% of the mean size), and by 0.2 eV at most. The lab check above isn't of these energies.", "sort": "in place of Ru", "distance_from_the_boundary's_plane_A": 0.67}, "by_coverage": [{"guests_per_nm2": 1.19, "guests'_spacing_along_their_rows_and_between_those_A": [9.4, 9.0], "doubts": ["Some of these results are doubtful; see the notes after them."], "results": {"r²SCAN": {"specific_resistance_fOhm_m2": 0.488, "conductance_per_fOhm_m2": 0.8879, "perfect_crystal's_ballistic_conductance_per_fOhm_m2": 1.57, "percent_of_channels_reflected": 43.3, "program's_estimate_of_the_k_sum's_error_in_the_conductance_percent": 0.9}, "PBEsol": {"specific_resistance_fOhm_m2": 0.49, "conductance_per_fOhm_m2": 0.8841, "perfect_crystal's_ballistic_conductance_per_fOhm_m2": 1.56, "percent_of_channels_reflected": 43.3, "program's_estimate_of_the_k_sum's_error_in_the_conductance_percent": 0.9}, "LAK": {"specific_resistance_fOhm_m2": 0.489, "conductance_per_fOhm_m2": 0.8875, "perfect_crystal's_ballistic_conductance_per_fOhm_m2": 1.57, "percent_of_channels_reflected": 43.4, "program's_estimate_of_the_k_sum's_error_in_the_conductance_percent": 0.9}}, "clean_boundary's_specific_resistance_fOhm_m2": {"r²SCAN": 0.396, "PBEsol": 0.398, "LAK": 0.398}, "added_resistance_fOhm_m2": {"r²SCAN": 0.092, "PBEsol": 0.093, "LAK": 0.092}, "added_as_percent_of_the_clean": {"r²SCAN": 23, "PBEsol": 23, "LAK": 23}, "agreement": "All 3 methods with a value have it raise the resistance, by 23%.", "in_r²SCAN": {"guest's_neighbours_within_1.25_times_its_shortest_bonds_A": {"Ru": [2.53, 2.55, 2.56, 2.64, 2.67, 2.67, 2.72, 2.73, 2.73, 2.82, 2.94, 3.15]}, "widening_over_the_clean_boundary_A": -0.01, "grains'_slide_from_the_start_A": 0.15, "largest_change_in_a_distance_under_3.5_A_from_the_start_A": 0.17, "guest's_Bader_charge_e": 2.03}, "notes_on_the_results": {"doubts": ["In r²SCAN and PBEsol and LAK this cell or the clean one lacks the second, refined self-consistent run, so their difference is less sure."]}}, {"guests_per_nm2": 2.39, "guests'_spacing_along_their_rows_and_between_those_A": [5.0, 8.3], "doubts": ["Some of these results are doubtful; see the notes after them."], "results": {"r²SCAN": {"specific_resistance_fOhm_m2": 0.535, "conductance_per_fOhm_m2": 0.8529, "perfect_crystal's_ballistic_conductance_per_fOhm_m2": 1.57, "percent_of_channels_reflected": 45.6, "program's_estimate_of_the_k_sum's_error_in_the_conductance_percent": 0.8}, "PBEsol": {"specific_resistance_fOhm_m2": 0.536, "conductance_per_fOhm_m2": 0.8495, "perfect_crystal's_ballistic_conductance_per_fOhm_m2": 1.56, "percent_of_channels_reflected": 45.6, "program's_estimate_of_the_k_sum's_error_in_the_conductance_percent": 0.9}, "LAK": {"specific_resistance_fOhm_m2": 0.538, "conductance_per_fOhm_m2": 0.8516, "perfect_crystal's_ballistic_conductance_per_fOhm_m2": 1.57, "percent_of_channels_reflected": 45.8, "program's_estimate_of_the_k_sum's_error_in_the_conductance_percent": 0.8}}, "clean_boundary's_specific_resistance_fOhm_m2": {"r²SCAN": 0.396, "PBEsol": 0.398, "LAK": 0.398}, "added_resistance_fOhm_m2": {"r²SCAN": 0.138, "PBEsol": 0.139, "LAK": 0.14}, "added_as_percent_of_the_clean": {"r²SCAN": 35, "PBEsol": 35, "LAK": 35}, "agreement": "All 3 methods with a value have it raise the resistance, by 35%.", "in_r²SCAN": {"guest's_neighbours_within_1.25_times_its_shortest_bonds_A": {"Ru": [2.51, 2.53, 2.57, 2.61, 2.68, 2.68, 2.7, 2.71, 2.72, 2.84, 2.96, 3.12]}, "widening_over_the_clean_boundary_A": -0.01, "grains'_slide_from_the_start_A": 0.13, "largest_change_in_a_distance_under_3.5_A_from_the_start_A": 0.16, "guest's_Bader_charge_e": 2.05}, "notes_on_the_results": {"doubts": ["In r²SCAN and PBEsol and LAK this cell or the clean one lacks the second, refined self-consistent run, so their difference is less sure."]}}, {"guests_per_nm2": 4.77, "guests'_spacing_along_their_rows_and_between_those_A": [4.7, 4.5], "doubts": ["Some of these results are doubtful; see the notes after them."], "results": {"r²SCAN": {"specific_resistance_fOhm_m2": 0.658, "conductance_per_fOhm_m2": 0.7726, "perfect_crystal's_ballistic_conductance_per_fOhm_m2": 1.57, "percent_of_channels_reflected": 50.8, "program's_estimate_of_the_k_sum's_error_in_the_conductance_percent": 0.7}, "PBEsol": {"specific_resistance_fOhm_m2": 0.663, "conductance_per_fOhm_m2": 0.7679, "perfect_crystal's_ballistic_conductance_per_fOhm_m2": 1.56, "percent_of_channels_reflected": 50.9, "program's_estimate_of_the_k_sum's_error_in_the_conductance_percent": 0.8}, "LAK": {"specific_resistance_fOhm_m2": 0.658, "conductance_per_fOhm_m2": 0.7731, "perfect_crystal's_ballistic_conductance_per_fOhm_m2": 1.57, "percent_of_channels_reflected": 50.9, "program's_estimate_of_the_k_sum's_error_in_the_conductance_percent": 0.7}}, "clean_boundary's_specific_resistance_fOhm_m2": {"r²SCAN": 0.396, "PBEsol": 0.398, "LAK": 0.398}, "added_resistance_fOhm_m2": {"r²SCAN": 0.262, "PBEsol": 0.266, "LAK": 0.26}, "added_as_percent_of_the_clean": {"r²SCAN": 66, "PBEsol": 67, "LAK": 65}, "agreement": "All 3 methods with a value have it raise the resistance, by 65% to 67%.", "in_r²SCAN": {"guest's_neighbours_within_1.25_times_its_shortest_bonds_A": {"Ru": [2.43, 2.43, 2.56, 2.56, 2.65, 2.65, 2.72, 2.72, 2.84, 2.84, 3.01, 3.01]}, "widening_over_the_clean_boundary_A": -0.04, "grains'_slide_from_the_start_A": 0.5, "largest_change_in_a_distance_under_3.5_A_from_the_start_A": 0.47, "guest's_Bader_charge_e": 2.1}, "notes_on_the_results": {"doubts": ["From its start at the searched site the grains slid by 0.5 Å, and neighbours' distances changed by up to 0.5 Å. So the boundary has changed its form, and the added resistance includes that.", "In r²SCAN and PBEsol and LAK this cell or the clean one lacks the second, refined self-consistent run, so their difference is less sure."]}}], "the_boundary": {"about": "In r²SCAN, for the clean boundary in the periodic bicrystal. A bond joins atoms within 3.24 Å. An atom is disturbed if its neighbours lie, as a root mean square, over a tenth of the shortest bond from their places in either grain.", "lattice_constants_A": [2.704, 2.704, 4.262], "energy_J_m2": 0.995, "excess_volume_A3_per_A2": 0.05, "repeat's_area_A2": 20.9, "the_boundary's_plane_is": "no mirror or glide plane", "disturbed_atoms_per_nm2": 23.9, "net_bonds_missing_per_nm2": 0.0, "shortest_distances_A": {"bicrystal": {"Ru–Ru": 2.52}, "bulk": {"Ru–Ru": 2.64}}}, "structure_at_4.77_guests_per_nm2": {"guest's_place_among_the_atoms_between_counted_from_0": 14, "repeat_in_the_plane_A": [[4.6836, 0.0, 0.0], [-2.3418, 4.4716, 0.0]], "lower_crystal": {"fills_the_heights_below_A": 2.927, "vectors_A": [[4.6836, 0.0, 0.0], [-2.3418, 4.4716, 0.0], [-2.3418, 0.4088, 1.2888]], "atoms_A": [["Ru", 0.967, 1.963, 5.827], ["Ru", 2.528, -0.069, 6.471]]}, "atoms_between_A": [["Ru", 0.965, 1.147, 3.252], ["Ru", 0.184, 3.59, 3.897], ["Ru", 3.307, 1.557, 4.54], ["Ru", 2.527, 3.997, 5.183], ["Ru", 0.968, 1.967, 5.827], ["Ru", 0.184, 4.408, 6.468], ["Ru", 3.307, 2.377, 7.118], ["Ru", 0.183, 0.341, 7.754], ["Ru", 0.959, 2.789, 8.41], ["Ru", 2.528, 0.76, 9.06], ["Ru", -1.342, 3.205, 9.676], ["Ru", 0.151, 1.157, 10.328], ["Ru", 0.981, 3.561, 10.957], ["Ru", 2.523, 1.623, 11.64], ["Al", -1.027, 3.928, 12.281], ["Ru", 0.108, 1.626, 12.922], ["Ru", 1.648, 3.566, 13.605], ["Ru", 2.479, 1.162, 14.235], ["Ru", -0.713, 3.209, 14.887], ["Ru", 0.101, 0.766, 15.504], ["Ru", 1.67, 2.795, 16.152], ["Ru", 2.446, 0.349, 16.808], ["Ru", -0.678, 2.385, 17.443], ["Ru", -2.24, 4.415, 18.095], ["Ru", 1.663, 1.972, 18.738], ["Ru", 0.101, 4.002, 19.381], ["Ru", -0.679, 1.563, 20.025], ["Ru", 2.445, 3.596, 20.665], ["Ru", 1.664, 1.156, 21.309], ["Ru", 0.101, 3.187, 21.956], ["Ru", 4.008, 0.744, 22.602]], "upper_crystal": {"fills_the_heights_above_A": 22.925, "vectors_A": [[-4.6836, 0.0, 0.0], [2.3418, -4.4716, 0.0], [2.3418, -0.4088, 1.2888]], "atoms_A": [["Ru", 4.005, -2.502, 18.736], ["Ru", 2.444, -0.47, 19.38]]}}, "run_times": ["r²SCAN relaxation between two leads, in our DFT code (53 atoms): 9 s on one H200.", "r²SCAN relaxation of a bicrystal and its third vector, in our DFT code, 2 runs (80 to 160 atoms): 186 to 198 s each on 32 vCPUs (AMD EPYC, Intel Xeon).", "r²SCAN relaxation of a bicrystal and its third vector, in our DFT code, 2 runs (80 to 160 atoms): 14 to 18 s each on one H200.", "r²SCAN relaxation between two leads, in our DFT code, 2 runs (106 to 212 atoms): 21 to 31 s each on one H100.", "r²SCAN transmission in our DFT code, 4 runs (77 to 308 atoms): 64 to 561 s each on one H100.", "PBEsol transmission in our DFT code, 3 runs (77 to 308 atoms): 55 to 427 s each on one H100.", "LAK transmission in our DFT code, 3 runs (77 to 308 atoms): 74 to 707 s each on one H100.", "PBEsol transmission in our DFT code (77 atoms): 1,539 s on 32 vCPUs (Intel Xeon).", "LAK transmission in our DFT code (77 atoms): 670 s on 32 vCPUs (AMD EPYC).", "r²SCAN relaxation of a bicrystal and its third vector, in our DFT code, 2 runs (40 atoms): 38 to 81 s each on 16 vCPUs (AMD EPYC).", "r²SCAN relaxation between two leads, in our DFT code (53 atoms): 43 s on 32 vCPUs (AMD EPYC)."]}